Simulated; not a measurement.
{"material": "amorphous Ge₄₃Te₃₆S₂₁", "family": "selector and phase-change alloys", "design": {"base": "Ge", "second": "S", "second_percent": 21, "third": "Te", "third_percent": 36, "fourth": null, "fourth_percent": 0}, "nominal_atomic_percent": {"Ge": 43.0, "S": 21.0, "Te": 36.0}, "method": "One cell of this glass, which learned potentials quenched from the melt and DFT then relaxed. One cell's values scatter about the glass's. The melts were cooled under a load, which was chosen to bring six trial glasses near their measured densities. So fast a quench leaves more disorder than a real glass has, and the composition may really crystallise or unmix. VASP then calculated the cells in r²SCAN+rVV10 at one k-point, without spin. A cell counts as relaxed if no force is over 0.15 eV/Å. A learned potential proposes how the ions follow a strain or a field, and directions in which it slides are pinned. That can leave one cell's modulus a fifth too high. The moduli are Voigt's averages, an upper bound. Neighbours are counted within 0.4 Å of the sum of their covalent radii but not across four-membered rings, and their means are over the atoms. The mean bond length averages each kind of bond's median. The formation energy is from the elements' crystals and molecules, whose runs had their own cutoff and k-meshes, with no correction. The electrons' responses are plain r²SCAN's. The spectrum is of independent electrons on a finer mesh, with the empty bands raised by HSE06's shift. Tauc's line is fitted where α is 100,000 to 400,000 per cm. The index is at 1550 nm, from that spectrum alone. The index leaves out the defects' absorption, below the Tauc gap or under 0.25 eV in r²SCAN. A nearly gapless cell's index can be a fifth from the others'.", "check_against_measurements": {"summary": "Against measurements on chalcogenide films and glasses, this method's mean error, and its root-mean-square error in a change, were: density 3% low and 4% (32 cases, and 1 with no value); Young's modulus 14% low and 20% (32 cases); index 7% high and 11% (18 cases); dielectric constant κ 4% high and 24% (8 cases, and 2 with no value); Tauc gap 22% low and 29% (27 cases). Over amorphous materials of all sorts, they were 1% high and 2% for 50 bond lengths, and 1% high and 13% for 53 coordination numbers. Between like materials the Tauc gap did no better than predicting no change. There were too few cases to judge dielectric constant κ. No formation energy or thermal conductivity was compared.", "properties": {"density": {"bar": "met", "least_change_taken_as_resolved": "10%"}, "Young's modulus": {"bar": "missed, with an error in a change of 20%, against a bar of 13% and 44% for predicting no change", "least_change_taken_as_resolved": "22%"}, "refractive index": {"bar": "missed, with an error in a change of 11%, against a bar of 3.5% and 22% for predicting no change", "least_change_taken_as_resolved": "13%"}, "mean bond length": {"bar": "missed, with an error in a change of 2.7% among films, against a bar of 2% and 22% for predicting no change", "least_change_taken_as_resolved": "4%"}, "mean coordination number": {"bar": "missed, with an error in a change of 13% (15% among films), against a bar of 10% and 69% for predicting no change", "least_change_taken_as_resolved": "17%"}}, "failed": {"Tauc gap, between like materials": "an error in a change of 29%, against a bar of 9% and 24% for predicting no change"}}, "atoms_in_the_cell": {"Ge": 43, "S": 21, "Te": 36}, "density_g_per_cm3": 4.825, "youngs_modulus_gpa": 26.13, "mean_coordination": 2.84, "mean_bond_length_angstrom": 2.575, "formation_energy_ev_per_atom": -0.034, "bulk_modulus_gpa": 18.335, "shear_modulus_gpa": 10.349, "failures": [], "structure_from_the_learned_potential": {"cubic_cell_side_angstrom": 14.187, "positions_angstrom": {"Ge": [[8.64, 11.671, 1.518], [7.338, 13.716, 3.99], [6.377, 9.883, 4.264], [3.67, 1.856, 7.932], [9.308, 1.32, 10.094], [12.467, 2.767, 11.886], [13.619, 10.561, 5.332], [6.291, 2.403, 2.242], [11.743, 13.631, 13.364], [3.91, 4.332, 0.812], [10.58, 12.681, 8.004], [13.231, 4.577, 7.813], [4.314, 13.062, 9.313], [9.587, 10.394, 10.401], [1.753, 6.434, 10.818], [3.803, 0.973, 4.446], [0.567, 5.536, 12.783], [12.996, 9.978, 7.762], [13.954, 4.726, 3.569], [6.901, 4.904, 13.164], [4.046, 9.776, 7.938], [12.305, 12.244, 11.018], [5.084, 12.1, 1.024], [7.391, 9.317, 13.26], [2.715, 9.08, 5.932], [3.713, 8.845, 10.284], [7.476, 5.299, 10.782], [1.095, 2.443, 9.93], [10.428, 11.035, 14.035], [8.005, 7.374, 7.634], [12.008, 6.113, 0.805], [5.721, 4.661, 9.137], [1.087, 11.399, 0.526], [11.062, 1.419, 5.645], [0.046, 8.454, 4.129], [7.134, 5.967, 2.009], [0.814, 2.119, 0.62], [13.174, 12.556, 2.341], [8.783, 4.854, 7.943], [6.455, 13.93, 12.127], [1.921, 7.582, 2.54], [6.195, 4.264, 5.711], [10.127, 8.75, 3.175]], "S": [[5.023, 0.109, 7.576], [0.921, 7.744, 6.153], [11.703, 13.971, 1.511], [7.006, 3.27, 7.802], [12.597, 12.412, 4.461], [1.868, 5.299, 3.118], [5.502, 4.622, 2.843], [1.609, 1.068, 8.135], [9.913, 12.839, 10.151], [9.347, 4.194, 10.113], [8.632, 11.265, 12.546], [1.699, 3.684, 13.26], [6.727, 10.326, 1.194], [2.803, 11.583, 8.636], [1.089, 13.225, 1.853], [13.357, 10.516, 1.382], [5.466, 3.241, 13.484], [6.102, 1.559, 4.541], [11.761, 10.042, 11.134], [7.1, 1.278, 10.561], [4.015, 6.68, 11.008]], "Te": [[6.43, 11.817, 10.212], [9.126, 11.194, 4.013], [12.767, 3.447, 1.601], [13.17, 12.739, 8.229], [12.253, 6.725, 3.765], [8.085, 7.213, 4.075], [0.861, 12.003, 12.207], [1.108, 8.888, 10.412], [0.163, 7.47, 0.256], [9.874, 8.418, 0.483], [7.762, 14.133, 1.296], [10.301, 10.203, 7.314], [14.02, 3.176, 5.672], [9.428, 2.458, 3.787], [10.233, 1.681, 12.83], [3.175, 9.918, 0.848], [4.159, 2.916, 10.296], [3.573, 3.492, 5.883], [4.976, 12.304, 3.714], [5.417, 6.546, 7.339], [3.695, 1.635, 1.743], [14.136, 0.611, 12.52], [7.874, 7.824, 10.348], [6.392, 10.395, 7.006], [10.329, 4.136, 5.887], [9.008, 0.24, 7.004], [5.667, 6.983, 0.069], [12.488, 2.395, 9.171], [8.842, 4.488, 0.693], [12.254, 5.405, 12.032], [3.702, 0.094, 11.522], [4.742, 10.503, 12.119], [1.883, 11.347, 5.022], [4.268, 7.899, 4.259], [1.525, 4.977, 8.631], [11.667, 6.531, 7.88]]}}, "structure_relaxed_by_dft": {"cubic_cell_side_angstrom": 14.24, "positions_angstrom": {"Ge": [[8.774, 11.731, 1.542], [7.769, 14.127, 4.098], [6.461, 10.007, 4.218], [3.663, 1.792, 7.977], [9.299, 1.424, 10.172], [12.524, 2.729, 11.852], [13.712, 10.796, 5.499], [6.357, 2.565, 2.088], [11.835, 13.655, 13.425], [3.946, 4.45, 0.829], [10.546, 12.603, 7.912], [13.244, 4.528, 7.767], [4.341, 13.028, 9.378], [9.66, 10.397, 10.5], [1.719, 6.444, 10.862], [3.992, 0.921, 4.461], [0.547, 5.565, 12.848], [13.035, 10.04, 7.877], [14.015, 4.802, 3.491], [6.92, 4.864, 13.174], [4.101, 9.706, 8.0], [12.256, 12.358, 10.995], [5.425, 12.534, 1.108], [7.513, 9.419, 13.346], [2.685, 9.1, 5.997], [3.771, 8.828, 10.356], [7.442, 5.254, 10.776], [1.09, 2.508, 9.911], [10.608, 11.025, 14.129], [7.829, 7.495, 7.675], [11.978, 6.138, 0.722], [5.726, 4.598, 9.089], [1.035, 11.308, 0.651], [11.15, 1.468, 5.927], [14.138, 8.634, 4.246], [7.184, 6.082, 1.99], [0.871, 2.12, 0.599], [13.2, 12.62, 2.413], [8.764, 4.887, 7.935], [6.461, 13.986, 12.181], [1.8, 7.812, 2.707], [6.281, 4.156, 5.674], [10.177, 8.871, 3.308]], "S": [[5.032, 0.039, 7.634], [0.87, 7.784, 6.186], [11.726, 14.03, 1.547], [7.014, 3.187, 7.792], [12.611, 12.559, 4.531], [1.876, 5.485, 3.124], [5.532, 4.744, 2.828], [1.579, 1.054, 8.161], [9.902, 12.804, 10.073], [9.35, 4.152, 10.127], [8.798, 11.348, 12.635], [1.732, 3.731, 13.288], [6.814, 10.501, 1.177], [2.836, 11.532, 8.694], [1.076, 13.215, 1.886], [13.352, 10.514, 1.585], [5.481, 3.234, 13.626], [6.25, 1.709, 4.492], [11.895, 10.098, 11.101], [7.084, 1.35, 10.697], [3.966, 6.675, 11.121]], "Te": [[6.451, 11.761, 10.304], [9.06, 11.284, 4.105], [12.871, 3.504, 1.502], [13.153, 12.809, 8.192], [12.293, 6.777, 3.731], [8.144, 7.23, 4.119], [0.735, 11.948, 12.414], [1.15, 8.917, 10.372], [0.101, 7.515, 0.283], [9.875, 8.452, 0.629], [7.769, 14.15, 1.17], [10.38, 10.095, 7.238], [14.012, 3.171, 5.557], [9.739, 2.104, 3.663], [10.296, 1.671, 12.858], [3.061, 9.742, 1.01], [4.1, 2.936, 10.307], [3.632, 3.44, 5.941], [5.215, 12.491, 3.823], [5.305, 6.526, 7.37], [3.699, 1.721, 1.788], [14.202, 0.586, 12.55], [7.792, 7.789, 10.431], [6.484, 10.329, 7.025], [10.204, 4.068, 5.725], [8.935, 0.177, 7.029], [5.727, 7.015, 14.213], [12.496, 2.323, 9.094], [8.861, 4.527, 0.668], [12.303, 5.422, 12.024], [3.659, 0.015, 11.54], [4.822, 10.46, 12.203], [1.978, 11.384, 4.972], [4.16, 7.915, 4.207], [1.488, 5.012, 8.619], [11.543, 6.404, 7.75]]}}, "run_times": ["melt and quench on a learned NEP in LAMMPS, and an anneal on PET-MAD-S 1.6, 6 runs (100 atoms): 740 to 1,428 s each on 4 vCPUs (AMD EPYC, Intel Xeon).", "r²SCAN+rVV10 relaxation in VASP, 6 runs (100 atoms): 584 to 1,436 s each on 16 vCPUs (AMD EPYC, Intel Xeon).", "r²SCAN response to a field in VASP, with no result: 222 s on 16 vCPUs (AMD EPYC).", "r²SCAN+rVV10 elastic constants in VASP, 6 runs (100 atoms): 549 to 1,567 s each on 16 vCPUs (AMD EPYC, Intel Xeon).", "HSE06 levels in VASP, 4 runs (100 atoms): 179 to 328 s each on 16 vCPUs (AMD EPYC).", "r²SCAN optical spectrum in VASP, 4 runs (100 atoms): 441 to 985 s each on 16 vCPUs (AMD EPYC, Intel Xeon).", "r²SCAN response to a field in VASP, 3 runs (100 atoms): 3,383 to 5,548 s each on 16 vCPUs (AMD EPYC).", "r²SCAN+rVV10 force constants in VASP, 3 runs (100 atoms): 565 to 914 s each on 16 vCPUs (AMD EPYC, Intel Xeon)."]}